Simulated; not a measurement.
{"formula": "C8H10Ag2N6O4S", "space_group": "C2/c", "property": "relaxed structure and formation energy", "method": {"name": "r²SCAN+rVV10", "program": "dft", "known_error": "On molecular and organic crystals with hydrogen in our tests, none with a Hubbard U, it put 14 formation energies 0.1 eV per atom below their measured enthalpies, and made volumes 5% too small, on average. Its competing phases and elements may have used any of our builds. Put on one zero, their energies agreed within 0.13 meV per atom in nine of ten, but about one magnetic run in fifty ended in another state."}, "notes": ["The hull is built from a list of measured and predicted phases of these elements, in the same method. Most of those were relaxed by a learned potential and then loosely by DFT, which in a few left the potential's cell as it was.", "In our tests the cohesive energies of 22 transition metals missed by 0.4 eV per atom on average, and a compound carries its elements' errors in proportion.", "The formation energy leaves out zero-point energy, which matters with so much hydrogen, and in our tests those of compounds rich in N–H bonds lay 0.06 to 0.19 eV per atom below their measured enthalpies.", "An organic compound can lie far above the hull and still keep, since its bonds change only over high barriers.", "The groups are judged by their atoms' distances, and leave out bonds to metals.", "A label such as C1 counts that element's sites, in the structure's order.", "The formation energy is relative to fcc Ag, graphite, O₂ molecules, N₂ molecules, H₂ molecules and orthorhombic S₈.", "Our list of phases has no other structure of this formula, so none was compared.", "r²SCAN+rVV10 puts Cu's and Ag's filled d levels too high, so such a compound's gap is typically 0.6 to 1.1 eV too narrow, and can close."], "values": {"formation_energy_eV_per_atom": -0.303, "energy_above_hull_meV_per_atom": 191, "cohesive_energy_eV_per_atom": 4.65, "band_gap_eV": 2.37, "gap_is_direct": false, "least_direct_gap_eV": 2.4, "density_g_per_cm3": 2.81, "volume_Å3_per_atom": 9.57, "magnetic_order": "none", "covalent_groups_of_non_metals_per_formula_unit": {"C4H5N3": 2, "SO4": 1}, "dimensions_of_bonding": 3, "is_polar": false, "nearest_neighbours_Å": {"N–H": 1.02, "C–H": 1.08, "C–N": 1.33, "O–S": 1.48, "Ag–N": 2.22}, "neighbours": {"Ag": "3 N (1 at 2.22, 1 at 2.35 and 1 at 2.49 Å) and 1 O at 2.38 Å [AgN₃O, with angles of 84 to 141°; 1 more O at 2.93 Å]", "C1": "1 H at 1.08 Å and 2 C at 1.38 and 1.39 Å (C–C–C 116°)", "C2 and C3": "1 H at 1.09 Å, 1 N at 1.33 to 1.34 Å and 1 C at 1.38 to 1.39 Å (N–C–C 122°)", "C4": "3 N (1 at 1.34, 1 at 1.35 and 1 at 1.36 Å)", "O1": "1 S at 1.48 Å", "O2": "1 S at 1.49 Å and 1 Ag at 2.38 Å (S–O–Ag 110°)", "N1 and N3": "2 C at 1.33 to 1.35 Å (117 to 118° apart) and 1 Ag at 2.22 to 2.35 Å", "N2": "2 H at 1.02 and 1.03 Å (114° apart), 1 C at 1.36 Å and 1 Ag at 2.49 Å (C–N–Ag 112°)", "H1, H2 and H3": "1 C at 1.08 to 1.09 Å", "H4 and H5": "1 N at 1.02 to 1.03 Å, facing 1 O at 1.81 to 1.89 Å (N–H···O 168 to 179°)", "S": "4 O (2 at 1.48 and 2 at 1.49 Å)"}, "lowest_mixture_of_other_formulas": [{"formula": "NH4CH2O2N", "space_group": "Ibam", "share_of_atoms": 0.444, "formation_energy_eV_per_atom": -0.731, "structure_is_from": "the Materials Project"}, {"formula": "C", "share_of_atoms": 0.202}, {"formula": "NH4HCO3", "space_group": "Pccn", "share_of_atoms": 0.161, "formation_energy_eV_per_atom": -0.965, "structure_is_from": "the Materials Project"}, {"formula": "N2", "space_group": "P4_2/mnm", "share_of_atoms": 0.097, "formation_energy_eV_per_atom": -0.047, "structure_is_from": "the Materials Project"}, {"formula": "Ag2S", "space_group": "P2_1/c", "share_of_atoms": 0.097, "formation_energy_eV_per_atom": -0.107, "structure_is_from": "the Materials Project"}], "energy_above_that_mixture_meV_per_atom": 191}, "structure": {"cell": {"a": 13.582, "b": 8.248, "c": 11.159, "beta": 108.29}, "sites": [["Ag", "8f", 0.2429, 0.1961, 0.2944], ["C", "8f", 0.0682, 0.2938, 0.9642], ["C", "8f", 0.1124, 0.4128, 0.0523], ["C", "8f", 0.1132, 0.2692, 0.8705], ["C", "8f", 0.2292, 0.4751, 0.9492], ["O", "8f", 0.0432, 0.0399, 0.1704], ["O", "8f", 0.0833, 0.249, 0.3324], ["N", "8f", 0.1917, 0.4964, 0.5452], ["N", "8f", 0.1921, 0.0705, 0.5613], ["N", "8f", 0.1932, 0.3581, 0.8619], ["H", "8f", 0.0058, 0.2181, 0.9722], ["H", "8f", 0.084, 0.436, 0.1315], ["H", "8f", 0.087, 0.1732, 0.8012], ["H", "8f", 0.1446, 0.0178, 0.6055], ["H", "8f", 0.1529, 0.1324, 0.4807], ["S", "4e", 0, 0.1432, 0.25]], "relaxed_in": "r²SCAN+rVV10", "before_relaxation": {"source": "a measured one from the Crystallography Open Database", "space_group": "C2/c", "cell": {"a": 13.689, "b": 8.398, "c": 11.3, "beta": 107.45}, "sites": [["Ag", "8f", 0.2425, 0.1906, 0.3007], ["C", "8f", 0.0716, 0.2947, 0.9615], ["C", "8f", 0.1142, 0.4114, 0.0475], ["C", "8f", 0.1159, 0.2731, 0.868], ["C", "8f", 0.2293, 0.4764, 0.9452], ["O", "8f", 0.0462, 0.0411, 0.1759], ["O", "8f", 0.0796, 0.2438, 0.3327], ["N", "8f", 0.1921, 0.4976, 0.5408], ["N", "8f", 0.1926, 0.0712, 0.5653], ["N", "8f", 0.1946, 0.3628, 0.8582], ["H", "8f", 0.02, 0.232, 0.968], ["H", "8f", 0.091, 0.431, 0.117], ["H", "8f", 0.097, 0.187, 0.813], ["H", "8f", 0.152, 0.029, 0.594], ["H", "8f", 0.163, 0.115, 0.503], ["S", "4e", 0, 0.1428, 0.25]]}}, "measured": ["Measured at 295 K: a = 13.689 Å, b = 8.398 Å, c = 11.300 Å and β = 107.45° (CrystEngComm, 2006; COD 7203112). The relaxed volume is 4.2% smaller. In the measured cell, the relaxed fractional coordinates put every atom but H within 0.09 Å of its measured place, and every H within 0.29 Å. A measured place of H is often rough, above all where it was found with X-rays, which hardly see H and put it too near the atom that it is bonded to."], "notes_on_the_results": {"notes": ["DFT reaches this structure both by itself and after a learned potential has taken the relaxation's first steps. No distortion of lower symmetry was looked for, except any that an order of spins or orbitals brings, so the crystal may be unstable against one.", "Through its 1 O and 3 N, Ag shares a corner with 1 S. Through its 4 O, S shares corners with 2 Ag. That count leaves out C.", "No moments survive from a start with parallel spins.", "The band gap is indirect, from Γ to the zone-boundary point k = (0.5, 0.5, −0.5). The least direct gap lies at Γ. Here k is in the reciprocal axes of the conventional cell."]}, "run_times": {"relaxation_and_ground_state": ["The learned potential PET-MAD, first guess at the structure, which DFT may not use (62 atoms): 33 s on 4 vCPUs (Intel Xeon).", "r²SCAN+rVV10 single point, 3 runs (62 atoms): from 13 s (18 k-points, spin-polarised) to 35 s (75 k-points) on 16 vCPUs (Intel Xeon), summing to 63 s.", "r²SCAN+rVV10 relaxation, 2 runs (62 atoms): 23 s (15 k-points, 9 steps) and 45 s (18 k-points, 12 steps) on 16 vCPUs (Intel Xeon).", "r²SCAN+rVV10 single point with band energies, 3 runs (62 atoms, 18 k-points): from 15 s (bands at 27 k-points) to 30 s (bands at 61 k-points) on 16 vCPUs (Intel Xeon), summing to 64 s.", "Together these used 54 vCPU-minutes."]}}